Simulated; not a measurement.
{"formula": "Cs3ZnH5", "space_group": "I4/mcm", "property": "point defect", "of": {"defect": "Al on Zn's site"}, "method": {"name": "r²SCAN supercell at one k-point, searched from several starting structures in PBEsol, corrected for its size, and set against HSE06's band edges", "program": "VASP 6.6.1, with our DFT code for the band edges and the permittivity, and pydefect 0.10.1 for the correction"}, "notes": ["Charges from +1 to −1 were calculated, in a supercell of 72 atoms whose images lie 11.7 Å apart. There, at one mean-value k-point, away from Γ, VASP relaxed ten defect structures with PBEsol, and then, with r²SCAN, the best at each charge that the defect held. A relaxation stops, often at its first step in the second functional, once it is predicted to gain under 4 meV more in the first or 8 meV in the second, and that gain is counted. One that runs out of steps may have up to 50 meV left. The size correction (after Kumagai and Oba) uses a static permittivity of 8.0 to 8.6 by axis.", "The remaining notes are on the crystal's structure and ground state.", "The gap in r²SCAN is typically 20 to 30% too narrow, by our tests."], "caution": "Some of these results are doubtful; see the notes after them.", "values": {"host_band_gap_eV": 3.71, "stable_charges": [1, 0], "further_charges_may_be_stable": true, "transition_levels": [{"charges": "+1/0", "above_valence_band_eV": null, "below_conduction_band_eV": null}], "formation_energy_with_fermi_level_at_valence_band_top_eV": {"+1": -2.01, "0": null, "-1": 4.05}, "formation_energy_with_fermi_level_in_mid_gap_eV": -0.16, "growth_for_these_energies": {"chemical_potentials_from_elements_at_0_K_eV": {"Al": -0.05, "Zn": -0.31}, "in_equilibrium_with": ["elemental Cs", "solid Cs₂ZnH₄ from the Materials Project", "solid Cs₂Al₃ (structure by analogy)"]}, "unpaired_electrons": {"+1": 0, "0": 1}}, "structure": {"cell": {"a": 8.246, "c": 12.206}, "sites": [["Cs", "4a", 0, 0, 0.25], ["Cs", "8h", 0.1781, 0.6781, 0], ["Zn", "4b", 0, 0.5, 0.25], ["H", "4c", 0, 0, 0], ["H", "16l", 0.1149, 0.6149, 0.3297]], "relaxed_in": "r²SCAN", "starting_structure": "a calculated one from the Materials Project"}, "ground_state": {"method": "r²SCAN", "program": "our DFT code", "energy_above_hull_meV_per_atom": 0, "magnetic_order": "none"}, "notes_on_the_results": {"notes": ["Aligned by the mean electrostatic potential, HSE06's valence-band top lies 0.46 eV below r²SCAN's, and its conduction-band bottom 0.15 eV above r²SCAN's, whose gap is 3.10 eV with the supercell's settings. Unless it is said below, a deep level stays put while those edges move, so its depth changes by that edge's shift.", "It isn't known whether the defect can turn negative.", "At a charge of +1, it has 4 H at 1.63 Å, where Zn had 4 H at 1.66 Å. At a charge of 0 the defect has the localised electron. 36% of its orbital is on one Al, with 35% in all on two H and 6% on one Cs nearby. The Al's 4 bonds to H, of 1.63 Å, lengthen by between 0.06 and 0.12 Å. The Al moves 0.38 Å relative to those neighbours.", "At a charge of −1 it or the atoms near it can rearrange, but the best such structure that was found misses being stable by 0.07 eV where it comes nearest: it has 4 H at 1.72 to 1.88 Å, where Zn had 4 H at 1.66 Å, and lies 0.4 Å off the site, and 2 H atoms have moved 0.8 to 0.9 Å off their sites.", "By these energies the crystal can't form from H₂ at 1000 K and 1 bar (−0.71 eV for H), so the growth that needs the least of that gas is taken, whether or not it is the best.", "The following capture's numbers are only for information, and aren't settled, since the energy of one of its two charges isn't. At a charge of 0 the defect can capture a hole from the valence-band top, which frees 2.29 eV. The atoms then move, by 6.9 amu^½ Å in mass-weighted distance, and give 1.79 eV to phonons, so the emission peaks at 0.50 eV. Of that relaxation, 0.33 eV is the correction for the cell's size, mostly for the ions' polarisation beyond it. The motion and its forces are only those within the cell. By the forces that set off that motion, the phonons' mean energy is 95 meV, and so the Huang–Rhys factor is 19. That makes the band 0.97 eV wide at half its height in the cold, and 0.99 eV at 300 K. The two states' parabolas cross 0.04 eV up, which is the classical barrier to capture without light. Any error in HSE06's gap passes into these energies.", "At a charge of 0 the electron is loosely trapped. In our tests such ones came out up to 1.1 eV deeper than in HSE06, so that charge's energy and levels aren't settled.", "These numbers aren't settled, and are only for information. With the Fermi level at the valence-band top, the formation energy came out at 0.28 eV at a charge of 0. A localised carrier's energy is from an orbital of the distorted cell without it, and moves with its band edge from r²SCAN to HSE06. Counted from the valence-band top, the runs put the level (+1/0) at 2.29 eV.", "With the Fermi level less than 2.01 eV above the valence-band top its energy is below zero, so it would form until it had pushed the Fermi level back.", "Only the nearest neighbours are listed, so longer bonds may be left out. HSE06 often makes so wide a gap too narrow, by a few tenths of an eV or, in the widest, by over 2 eV, so levels may lie further from one edge or both than is given, and one just inside the true gap may be missed. The edges' error also passes into the formation energies of charged states, and of those with a shallow or localised carrier."], "on_the_method": {"known_error": "Twenty donors' levels were 0.15 eV from measured ones on average, but the seven deeper than 0.1 eV were 0.4 off and the worst 1.4; formation energies were 0.5 eV off for Schottky and Frenkel pairs, nearly all in halides, and a like calculation of neutral oxygen vacancies was 0.8 eV off."}}, "run_times": {"this_property": ["Our DFT code, r²SCAN single point (18 atoms, 3×3×3 k-mesh): 7 s on 4 vCPUs (AMD EPYC).", "Our DFT code, HSE06 single point (18 atoms, 16 k-points): 36 s on 16 vCPUs (AMD EPYC).", "Our DFT code, r²SCAN single point with band energies (18 atoms, 75 k-points, bands at 4 k-points): 10 s on 4 vCPUs (AMD EPYC).", "Our DFT code, r²SCAN DFPT Γ-point phonons, permittivity and Born charges with their ground state (18 atoms, 3×3×3 k-mesh, further k-points of its own for the field's response): 28 s on 16 vCPUs (AMD EPYC).", "pydefect, finite-size charge corrections, 14 runs: 2 to 3 s each on 4 vCPUs (AMD EPYC), summing to 32 s.", "Its runs, timed or not, include those on the perfect crystal, and any on an element, but not those behind its hull of competing phases."]}}